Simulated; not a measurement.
{"formula": "La2TaIr3Si4", "space_group": "P-4m2", "property": "relaxed structure and formation energy", "method": {"name": "r²SCAN", "program": "dft", "known_error": "On alloys and other crystals with few anions or none in our tests, it missed measured formation enthalpies by 0.05 eV per atom and volumes by 1.5% on average. Its competing phases and elements may have used any of our builds. Put on one zero, their energies agreed within 0.13 meV per atom in nine of ten, but about one magnetic run in fifty ended in another state."}, "notes": ["A learned potential took the relaxation's first steps, and DFT finished it. No distortion of lower symmetry was looked for, except any that an order of spins or orbitals brings, so the crystal may be unstable against one.", "The values with spin–orbit coupling rest on a further run, with no atom moved. All the others leave it out.", "The hull is built from a list of measured and predicted phases of these elements, in the same method. Most of those were relaxed by a learned potential and then loosely by DFT, which in a few left the potential's cell as it was.", "In our tests the cohesive energies of 22 transition metals missed by 0.4 eV per atom on average, and a compound carries its elements' errors in proportion.", "The states at the Fermi level are averaged over about 0.1 eV.", "A label such as Ir1 counts that element's sites, in the structure's order.", "Our list of phases has no other structure of this formula, so none was compared."], "structure": {"cell": {"a": 4.179, "c": 10.476}, "sites": [["La", "2g", 0, 0.5, 0.2607], ["Ta", "1a", 0, 0, 0], ["Ir", "1b", 0.5, 0.5, 0], ["Ir", "2g", 0, 0.5, 0.6186], ["Si", "1c", 0.5, 0.5, 0.5], ["Si", "1d", 0, 0, 0.5], ["Si", "2g", 0, 0.5, 0.8552]], "relaxed_in": "r²SCAN", "before_relaxation": {"source": "a calculated one from the Alexandria database", "space_group": "P-4m2", "cell": {"a": 4.196, "c": 10.491}, "sites": [["La", "2g", 0, 0.5, 0.2613], ["Ta", "1a", 0, 0, 0], ["Ir", "1b", 0.5, 0.5, 0], ["Ir", "2g", 0, 0.5, 0.6191], ["Si", "1c", 0.5, 0.5, 0.5], ["Si", "1d", 0, 0, 0.5], ["Si", "2g", 0, 0.5, 0.855]]}}, "values": {"formation_energy_eV_per_atom": -0.927, "energy_above_hull_meV_per_atom": 106, "cohesive_energy_eV_per_atom": 6.51, "band_gap_eV": 0.0, "states_at_fermi_level_per_eV_per_atom": 0.64, "unenhanced_sommerfeld_coefficient_mJ_per_K2_per_mol_of_atoms": 1.51, "density_g_per_cm3": 10.42, "volume_Å3_per_atom": 18.3, "magnetic_order": "none", "formation_energy_with_spin_orbit_eV_per_atom": -0.93, "band_gap_with_spin_orbit_eV": 0.0, "states_at_fermi_level_with_spin_orbit_per_eV_per_atom": 0.55, "dimensions_of_bonding": 3, "is_polar": false, "nearest_neighbours_Å": {"Ir–Si": 2.43, "Ta–Si": 2.58, "La–Si": 3.19}, "neighbours": {"La": "8 Si (4 at 3.19 and 4 at 3.26 Å), 6 Ir (4 at 3.21 and 2 at 3.44 Å) and 2 Ta at 3.44 Å", "Ta": "4 Si at 2.58 Å, 4 Ir at 2.96 Å and 4 La at 3.44 Å", "Ir1": "4 Si at 2.58 Å, 4 Ta at 2.96 Å and 4 La at 3.44 Å", "Ir2": "5 Si (4 at 2.43 and 1 at 2.48 Å) and 4 La at 3.21 Å", "Si1 and Si2": "4 Ir at 2.43 Å, 4 Si at 2.96 Å and 4 La at 3.26 Å", "Si3": "3 Ir (1 at 2.48 and 2 at 2.58 Å), 2 Ta at 2.58 Å and 4 La at 3.19 Å"}, "shortest_distances_of_other_pairs_Å": {"Ir–Ir": 3.86}, "lowest_mixture_of_other_formulas": [{"formula": "LaIr2Si2", "space_group": "I4/mmm", "share_of_atoms": 0.6, "formation_energy_eV_per_atom": -1.125, "structure_is_from": "the Materials Project"}, {"formula": "Ta5Si3", "space_group": "I4/mcm", "share_of_atoms": 0.16, "formation_energy_eV_per_atom": -0.669, "structure_is_from": "the Materials Project"}, {"formula": "La2IrSi3", "space_group": "P6/mmm", "share_of_atoms": 0.12, "formation_energy_eV_per_atom": -0.992, "structure_is_by_analogy": true}, {"formula": "LaIrSi", "space_group": "P2_13", "share_of_atoms": 0.12, "formation_energy_eV_per_atom": -1.099, "structure_is_from": "the Materials Project"}], "energy_above_that_mixture_meV_per_atom": 106}, "notes_on_the_results": {"notes": ["The formation energy is relative to double hcp La, bcc Ta, fcc Ir and diamond Si.", "No lower state came from starting with parallel spins."]}, "run_times": {"relaxation_and_ground_state": ["The learned potential PET-MAD, first guess at the structure, which DFT may not use (10 atoms): 13 s on 4 vCPUs (AMD EPYC).", "r²SCAN single point, 5 runs (10 atoms): from 10 s (196 k-points, spin-polarised, light settings) to 23 s (486 k-points) on 4 vCPUs, summing to 74 s.", "r²SCAN relaxation (10 atoms, 200 k-points, 5 steps): 26 s on 4 vCPUs (Intel Xeon).", "r²SCAN single point with band energies (10 atoms, 256 k-points, bands at 126 k-points): 10 s on 16 vCPUs (AMD EPYC).", "r²SCAN single point with density of states (10 atoms, 147 k-points, 1,176-point k-mesh for the density of states): 11 s on 4 vCPUs (AMD EPYC).", "r²SCAN+SOC single point with density of states (10 atoms, 147 k-points, 1,176-point k-mesh for the density of states): 29 s on 16 vCPUs (AMD EPYC).", "Together these used 19 vCPU-minutes."]}}